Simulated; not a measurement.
{"formula": "CaMg3Ge2", "space_group": "C2/m", "property": "relaxed structure and formation energy", "method": {"name": "r²SCAN", "program": "dft", "known_error": "On alloys and other crystals with few anions or none in our tests, it missed measured formation enthalpies by 0.05 eV per atom and volumes by 1.5% on average. Its competing phases and elements may have used any of our builds. Put on one zero, their energies agreed within 0.13 meV per atom in nine of ten, but about one magnetic run in fifty ended in another state."}, "notes": ["A learned potential took the relaxation's first steps, and DFT finished it. No distortion of lower symmetry was looked for, except any that an order of spins or orbitals brings, so the crystal may be unstable against one.", "The hull is built from a list of measured and predicted phases of these elements, in the same method. Most of those were relaxed by a learned potential and then loosely by DFT, which in a few left the potential's cell as it was.", "The states at the Fermi level are averaged over about 0.1 eV.", "A label such as Ca1 counts that element's sites, in the structure's order.", "The formation energy is relative to fcc Ca, hcp Mg and diamond Ge.", "Our list of phases has no other structure of this formula, so none was compared."], "values": {"formation_energy_eV_per_atom": -0.405, "energy_above_hull_meV_per_atom": 101, "cohesive_energy_eV_per_atom": 2.9, "band_gap_eV": 0.0, "states_at_fermi_level_per_eV_per_atom": 0.28, "unenhanced_sommerfeld_coefficient_mJ_per_K2_per_mol_of_atoms": 0.67, "density_g_per_cm3": 3.22, "volume_Å3_per_atom": 22.22, "magnetic_order": "none", "dimensions_of_bonding": 3, "is_polar": false, "nearest_neighbours_Å": {"Mg–Ge": 2.62, "Ca–Ge": 3.25}, "neighbours": {"Ca1": "6 Ge (4 at 3.26 and 2 at 3.45 Å) and 6 Mg (4 at 3.47 and 2 at 3.57 Å)", "Ca2": "6 Ge (2 at 3.25, 2 at 3.29 and 2 at 3.57 Å) and 8 Mg at 3.36 to 3.76 Å", "Mg1": "4 Ge (2 at 2.62 and 2 at 3.11 Å, the nearest two 180° apart), 4 Mg at 2.96 Å and 4 Ca at 3.69 Å", "Mg2": "4 Ge (2 at 2.77 and 2 at 2.92 Å), 5 Mg (2 at 2.96, 1 at 2.99 and 2 at 3.09 Å) and 2 Ca at 3.36 and 3.57 Å", "Mg3": "4 Ge (1 at 2.62, 1 at 2.71 and 2 at 2.74 Å), 5 Mg (1 at 2.99, 2 at 3.11 and 2 at 3.18 Å) and 3 Ca (2 at 3.52 and 1 at 3.76 Å)", "Mg4": "4 Ge at 2.76 Å, 3 Mg (1 at 2.98 and 2 at 3.29 Å) and 2 Ca at 3.58 Å", "Mg5": "4 Ge (2 at 2.74, 1 at 2.75 and 1 at 2.81 Å), 5 Mg (1 at 2.98, 2 at 3.09 and 2 at 3.11 Å) and 2 Ca at 3.47 Å", "Ge1": "6 Mg (1 at 2.71, 2 at 2.74 and 3 at 2.76 Å) and 3 Ca (1 at 3.45 and 2 at 3.57 Å)", "Ge2": "7 Mg at 2.62 to 2.92 Å and 2 Ca at 3.25 Å", "Ge3": "5 Mg at 2.76 to 3.11 Å and 4 Ca (2 at 3.26 and 2 at 3.29 Å)"}, "shortest_distances_of_other_pairs_Å": {"Ge–Ge": 3.73}, "lowest_mixture_of_other_formulas": [{"formula": "Mg2Ge", "space_group": "Fm-3m", "share_of_atoms": 0.5, "formation_energy_eV_per_atom": -0.351, "structure_is_from": "the Materials Project"}, {"formula": "CaMgGe", "space_group": "Pnma", "share_of_atoms": 0.5, "formation_energy_eV_per_atom": -0.661, "structure_is_from": "the Materials Project"}], "energy_above_that_mixture_meV_per_atom": 101}, "structure": {"cell": {"a": 17.786, "b": 4.281, "c": 10.83, "beta": 104.06}, "sites": [["Ca", "2a", 0, 0, 0], ["Ca", "4i", 0.1512, 0, 0.6991], ["Mg", "2d", 0, 0.5, 0.5], ["Mg", "4i", 0.0418, 0, 0.3395], ["Mg", "4i", 0.2149, 0, 0.3928], ["Mg", "4i", 0.3223, 0, 0.0287], ["Mg", "4i", 0.3781, 0, 0.7901], ["Ge", "4i", 0.1968, 0, 0.1367], ["Ge", "4i", 0.358, 0, 0.5302], ["Ge", "4i", 0.4634, 0, 0.2047]], "relaxed_in": "r²SCAN", "before_relaxation": {"source": "a calculated one from the Alexandria database", "space_group": "C2/m", "cell": {"a": 17.961, "b": 4.275, "c": 10.947, "beta": 104.38}, "sites": [["Ca", "2a", 0, 0, 0], ["Ca", "4i", 0.152, 0, 0.699], ["Mg", "2d", 0, 0.5, 0.5], ["Mg", "4i", 0.0415, 0, 0.3426], ["Mg", "4i", 0.2151, 0, 0.3926], ["Mg", "4i", 0.3227, 0, 0.0289], ["Mg", "4i", 0.3786, 0, 0.7904], ["Ge", "4i", 0.1986, 0, 0.1379], ["Ge", "4i", 0.3585, 0, 0.5302], ["Ge", "4i", 0.4631, 0, 0.2038]]}}, "notes_on_the_results": {"notes": ["No lower state came from starting with parallel or opposed spins.", "Its electrons could fill whole bands, but these overlap the next by at least 0.79 eV."]}, "run_times": {"relaxation_and_ground_state": ["The learned potential PET-MAD, first guess at the structure, which DFT may not use (18 atoms): 10 s on 4 vCPUs (AMD EPYC).", "r²SCAN single point (18 atoms, 24 k-points, spin-polarised): 33 s on 4 vCPUs (Intel Xeon).", "r²SCAN single point, 10 runs: from 10 s (18 atoms, 108 k-points, light settings) to 49 s (36 atoms, 48 k-points, spin-polarised, light settings) on 16 vCPUs (Intel Xeon), summing to 4.0 min.", "r²SCAN relaxation (18 atoms, 120 k-points, 5 steps): 19 s on 16 vCPUs (Intel Xeon).", "r²SCAN single point with band energies (18 atoms, 120 k-points, bands at 168 k-points): 37 s on 16 vCPUs (Intel Xeon).", "Together these used 83 vCPU-minutes."]}}